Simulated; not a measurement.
{"defect": "a vacancy of Si", "place": "7.8 Å into the Si from interface 1, Si(001) under Si₂N₂O", "stack": "Si₂N₂O on Si(001)", "series": ["the Si vacancy in a stack of Si₂N₂O on Si(001), by its depth at interface 1, Si(001) under Si₂N₂O"], "model": "The clean cell has 244 atoms and is 11.5 × 11.5 Å in the plane. It repeats 18 Å of Si and 10 Å of amorphous Si₂N₂O, with no vacuum. In the plane the Si has r²SCAN's lattice constant (a = 5.444 Å). The film is one small, fully bonded network of about 2.9 g/cm³, which stands in for the glass. The channel's atoms with one, two and three bonds to O or N number 2, 6 and 1 at interface 1, and 2, 6 and 1 at interface 2. The cell is one of 48 networks that were annealed by switching bonds under a model of springs, with eight H atoms on chosen sorts of site. The learned potential PET-MAD relaxed the lowest, and r²SCAN chose among eight for a low energy, a clean gap, a small field in the channel and a usual density. The first choice broke bonds as it aged, and this is a later one. The cell was aged until 47 anneals and pushes with PET-MAD proposed nothing that r²SCAN put 0.01 eV lower. r²SCAN then relaxed its atoms and its period. A real interface has many local structures, and this is only one.", "method": "Plane-wave PAW DFT in our DFT code, with waves that fade out about a cutoff of 510 eV and end at 561, the one k-point (¼, ¼, ¼) and 0.01 eV of Gaussian smearing. The meta-GGA r²SCAN and the screened hybrid HSE06 each relaxed all the atoms, at a fixed lattice. The learned potential PET-MAD, which knows no charge, relaxed 64 starts near this site and proposed 30 forms. Rough neutral single points, and then the relaxed states' orbitals, suggested which charges could be stable with the Fermi level between about -0.2 and 1.4 eV on HSE06's scale below. No charge past ±4 was tried, nor past ±2 in a cell that differs from the clean one only by an O atom or an added H. r²SCAN relaxed the likeliest forms, and some that were built by rule, with the charge +4, +3, +2, +1, 0, −1, −2, −3 or −4. In each charge that it held, it also relaxed any new form among the lowest two that another learned potential found from those forms and 32 or more distortions. That search had two rounds, whose starts and forms are counted together, repeats included. The second had more and other distortions, and handed up to twice as many forms to r²SCAN. HSE06 relaxed the lowest of them and further starts, with the charge +2, +1, 0, −1, −2 or −3. Each charge's lowest state was then solved again, in every functional, with a free spin and a search for lower electronic states. A charge counts only if it stays at the defect. Its periodic images are removed by this study's own solution of Komsa and Pasquarello's model, with a Gaussian charge and a fitted dipole between layers of calculated permittivity, lined up at the far atoms. As a check, HSE06 relaxed each state again in a cell of twice the area, without that search. A layer's band edges are calculated apart, in the same functional on a k-mesh, and lined up by the potential at its inner atoms. They are the bulk material's, and lack a thin layer's confinement, though a monolayer's are those of the lone sheet. A crystal's have r²SCAN's shift from spin–orbit coupling, which nothing else has, and a glass's lie in the tails of its bands. No energy has vibrations or temperature.", "known_errors": "Against 10 measured levels of dangling bonds at Si and SiC under SiO₂, HSE06 was 0.58 eV off on average (28% of the gap). That failed our check, as it did no better between like cases than predicting no change. On Si its +1/0 levels were on average 0.31 eV too low (28%), and its 0/−1 levels 0.13 eV too high (12%). On SiC those of a C adatom over a second-layer C, which may not be the measured centre, were 2.01 eV too high (62%). Against 46 measured levels of main-group defects in bulk crystals, placed in the middle of such stacks' channels, HSE06 gave a value for 43, and was 0.13 eV off on average (7% of the gap). That missed our marks, but beat predicting no change between like cases. Against 24 measured levels of transition metals placed likewise, HSE06 was 0.18 eV off on average (13% of the gap). That passed our check. Against 9 measured levels in insulators, which are less surely assigned, HSE06 gave a value for 7, and was 0.54 eV off on average (8% of the insulator's calculated gap), mostly too low. That missed our marks, but beat predicting no change between like cases. Against 36 measured valence offsets at insulators, HSE06 was 0.73 eV off on average (36% of their size), mostly too low. That missed our marks, but beat predicting no change between like cases. HSE06's isotropic hyperfine couplings were a median of 22% from 9 measured ones. That missed our marks, but beat predicting no change between like cases. A 4×4 k-mesh moved r²SCAN's formation energies of seven defects by up to 0.03 eV (about 1%) in a stack on Si that is 12 Å wide, and a Si vacancy's by 0.18 eV (about 5%) in one of 11 Å. The search for forms had one round unless the method says two, and it can miss a lower one, above all in a glass. After one round, a harder search put some charge over 0.1 eV lower in r²SCAN in 18 of 70 random defects, by 0.55 eV on average (19% of those formation energies) and up to 1.3. After two, a third round did so in 8 of 50 others, by 0.47 eV on average (23% of those formation energies) and up to 1.0. A state with fewer than two unpaired electrons had our DFT code's light search for lower electronic states, and its standard one lowered none of 180 such states. In 139 defects, VASP's r²SCAN levels on the same structures differed by 0.02 eV on average (0.8% of the first layer's HSE06 gap).", "notes": ["In r²SCAN charge +2 lies 0.18 eV lower, by its relaxation alone, once the defect has moved to a site nearby, which isn't counted here.", "In r²SCAN charge +1 lies 0.20 eV lower, by its relaxation alone, once the defect has moved to a site nearby, which isn't counted here.", "In r²SCAN charge 0 lies 0.97 eV lower, by its relaxation alone, once the defect has moved to a site nearby, which isn't counted here.", "In r²SCAN charge −1 lies 0.22 eV lower, by its relaxation alone, once the defect has moved to a site nearby, which isn't counted here.", "In r²SCAN charge −2 lies 0.41 eV lower, by its relaxation alone, once the defect has moved to a site nearby, which isn't counted here.", "At a level outside the gap of Si, one of the two charges would in time give its carrier to those bands. It stays at the defect here, since this thin cell's gap is wider or its own atoms hold it."], "conventions": "Edges, levels and orbitals count from each functional's own valence edge of Si, where that layer comes nearest to the defect. A formation energy has the Fermi level there, and exchanges atoms with Si. A solid element has its r²SCAN structure, a dense k-mesh, and no spin unless it's Cr, Mn, Fe, Co or Ni. Atoms keep their numbers in the clean stack. The near atoms' places count from the defect's centre, with z across the layers. Each is at its periodic image nearest that, so a bond may cross the cell's edge. An IAO charge is an atom's charge in our DFT code's intrinsic atomic orbitals. A distortion includes any shift of whole layers against each other, which so small a cell can exaggerate.", "the_site_in_the_clean_stack_in_HSE06": {"atoms": [{"atom": "Si65", "bonds_angstrom": ["Si 2.342", "Si 2.343", "Si 2.354", "Si 2.360"], "bond_angles_degrees": [107.3, 108.5, 109.0, 110.1, 110.2, 111.7], "iao_charge": 0.0}], "distances_between_its_neighbours_angstrom": [3.79, 3.81, 3.82, 3.85, 3.85, 3.89]}, "band_edges_eV": {"HSE06": {"Si": {"valence": 0.0, "conduction": 1.13}, "amorphous Si₂N₂O": {"valence": -1.48, "conduction": 3.53}}, "HISS": {"Si": {"valence": 0.0, "conduction": 1.41}, "amorphous Si₂N₂O": {"valence": -1.77, "conduction": 4.11}}, "TASK": {"Si": {"valence": 0.0, "conduction": 1.0}, "amorphous Si₂N₂O": {"valence": -1.37, "conduction": 3.93}}, "r²SCAN": {"Si": {"valence": 0.0, "conduction": 0.76}, "amorphous Si₂N₂O": {"valence": -1.11, "conduction": 2.96}}, "G₀W₀ from HSE06, in the bulk crystal, on HSE06's scale, with no like correction to the defect's levels": {"known_error": "G₀W₀'s edges aren't shown to be better than the hybrids'. It has no vertex terms or vibrations, its gap of Si is 1.41 eV, or 26% over the 1.12 measured at room temperature, and a start from r²SCAN made seven crystals' gaps 6 to 15% narrower.", "Si": {"valence": -0.55, "conduction": 0.86}}}, "lowest held charges as the Fermi level rises through the gap of Si": {"HSE06": ["+1", "0", "−1", "−2"], "HISS": ["+2", "+1", "0", "−1", "−2"], "TASK": ["0", "−1", "−2"], "r²SCAN": ["0", "−1"]}, "charge_transition_levels": [{"charges": "+2/+1", "eV": {"HSE06": -0.09, "HISS": 0.01, "TASK": -0.37, "r²SCAN": -0.25}, "against Si": {"under the valence edge": ["HSE06", "TASK", "r²SCAN"], "in the gap": ["HISS"]}, "in_HSE06": {"both_charges_can_be_the_lowest": true, "from the edges of Si, eV": {"over_valence": -0.09, "under_conduction": 1.22}, "from the edges of amorphous Si₂N₂O, eV": {"over_valence": 1.39, "under_conduction": 3.62}, "at the fixed atoms of charge +2": {"vertical_level_eV": 0.1, "relaxation_energy_eV": 0.19}, "at the fixed atoms of charge +1": {"vertical_level_eV": -0.29, "relaxation_energy_eV": 0.2}, "eV in a cell of twice the area": -0.07}}, {"charges": "+1/0", "eV": {"HSE06": 0.04, "HISS": 0.37, "TASK": -0.25, "r²SCAN": -0.09}, "against Si": {"in the gap": ["HSE06", "HISS"], "under the valence edge": ["TASK", "r²SCAN"]}, "in_HSE06": {"both_charges_can_be_the_lowest": true, "from the edges of Si, eV": {"over_valence": 0.04, "under_conduction": 1.08}, "from the edges of amorphous Si₂N₂O, eV": {"over_valence": 1.52, "under_conduction": 3.49}, "at the fixed atoms of charge +1": {"vertical_level_eV": 0.51, "relaxation_energy_eV": 0.46}, "eV in a cell of twice the area": 0.09}}, {"charges": "0/−1", "eV": {"HSE06": 0.77, "HISS": 0.92, "TASK": 0.6, "r²SCAN": 0.51}, "against Si": {"in the gap": ["HSE06", "HISS", "TASK", "r²SCAN"]}, "in_HSE06": {"both_charges_can_be_the_lowest": true, "mass_weighted_distortion_angstrom_root_u": 7.3, "from the edges of Si, eV": {"over_valence": 0.77, "under_conduction": 0.36}, "from the edges of amorphous Si₂N₂O, eV": {"over_valence": 2.24, "under_conduction": 2.77}, "at the fixed atoms of charge 0": {"vertical_level_eV": 1.09, "relaxation_energy_eV": 0.32}, "at the fixed atoms of charge −1": {"vertical_level_eV": 0.4, "relaxation_energy_eV": 0.37}, "eV in a cell of twice the area": 0.77}}, {"charges": "−1/−2", "eV": {"HSE06": 0.99, "HISS": 1.35, "TASK": 0.87, "r²SCAN": 0.78}, "against Si": {"in the gap": ["HSE06", "HISS", "TASK"], "over the conduction edge": ["r²SCAN"]}, "in_HSE06": {"both_charges_can_be_the_lowest": true, "note": "The two charges differ in their bonds, so the distortion and any relaxation energy include that rebonding, which may have a barrier.", "from the edges of Si, eV": {"over_valence": 0.99, "under_conduction": 0.14}, "from the edges of amorphous Si₂N₂O, eV": {"over_valence": 2.46, "under_conduction": 2.54}, "at the fixed atoms of charge −1": {"vertical_level_eV": 1.28, "relaxation_energy_eV": 0.29}, "at the fixed atoms of charge −2": {"vertical_level_eV": 0.76, "relaxation_energy_eV": 0.23}, "eV in a cell of twice the area": 0.92}}], "U = E(q+1) + E(q−1) − 2E(q), in eV, by q": {"+1": {"HSE06": 0.13, "HISS": 0.37, "TASK": 0.12, "r²SCAN": 0.16}, "0": {"HSE06": 0.73, "HISS": 0.55, "TASK": 0.85, "r²SCAN": 0.6}, "−1": {"HSE06": 0.22, "HISS": 0.43, "TASK": 0.27, "r²SCAN": 0.27}, "−2": {"r²SCAN": 0.56}}, "charge_states": [{"charge": "+2", "formation_energy_eV": {"HSE06": 3.97, "HISS": 4.14, "r²SCAN": 4.1}, "in_HSE06": {"net_spin_moment_mu_B": 0, "atoms": [{"atom": "Si56", "bonds_angstrom": {"Si64": 2.384, "Si47": 2.389, "Si53": 2.456}, "bond_angles_degrees": [102.0, 103.0, 109.1], "iao_charge": -0.03, "iao_charge_in_the_clean_stack": 0.0}, {"atom": "Si80", "bonds_angstrom": {"Si88": 2.274, "Si71": 2.319, "Si89": 2.329}, "bond_angles_degrees": [116.7, 116.8, 117.6], "iao_charge": 0.15, "iao_charge_in_the_clean_stack": 0.0}, {"atom": "Si74", "bonds_angstrom": {"Si66": 2.348, "Si83": 2.387, "Si82": 2.439}, "bond_angles_degrees": [100.4, 102.6, 108.3], "iao_charge": -0.03, "iao_charge_in_the_clean_stack": 0.0}, {"atom": "Si55", "bonds_angstrom": {"Si46": 2.319, "Si52": 2.326, "Si67": 2.332}, "bond_angles_degrees": [116.3, 116.8, 117.5], "iao_charge": 0.18, "iao_charge_in_the_clean_stack": 0.0}], "distances_across_the_defect_angstrom": {"Si56–Si74": 3.05, "Si74–Si55": 3.98, "Si56–Si80": 4.03, "Si80–Si74": 4.03, "Si56–Si55": 4.04, "Si80–Si55": 4.46}, "largest_move_of_a_host_atom_angstrom": {"within 5 Å": 0.47, "beyond": 0.17}, "localised_orbitals": [{"eV": 0.12, "spin": "both", "filling": 0.0, "share_on_the_near_atoms": 0.63, "largest_shares": {"Si55": 0.3, "Si80": 0.06, "Si74": 0.05}}, {"eV": 0.46, "spin": "both", "filling": 0.0, "share_on_the_near_atoms": 0.64, "largest_shares": {"Si80": 0.23, "Si55": 0.09, "Si56": 0.07, "Si74": 0.06}}, {"eV": 0.65, "spin": "both", "filling": 0.0, "share_on_the_near_atoms": 0.63, "largest_shares": {"Si56": 0.15, "Si74": 0.14, "Si80": 0.1, "Si82": 0.04}}], "included_correction_for_periodic_images_eV": 0.24, "near_atoms_angstrom": {"Si56": [0.18, -1.68, -1.04], "Si74": [1.68, -0.14, 1.11], "Si55": [-0.03, 2.32, -1.5], "Si80": [-2.32, 0.07, 1.59], "Si53": [-1.84, -1.74, -2.45], "Si82": [1.79, 1.88, 2.47], "Si66": [3.73, 0.01, -0.03], "Si64": [0.01, -3.75, 0.13], "Si47": [1.95, -1.83, -2.64], "Si83": [1.86, -1.87, 2.74], "Si88": [-1.88, 2.04, 2.64], "Si52": [-2.03, 1.97, -2.63], "Si46": [1.94, 1.99, -2.68], "Si89": [-2.01, -1.9, 2.8], "Si67": [-0.03, 4.03, 0.08], "Si71": [-4.04, 0.07, 0.03], "Si92": [-0.07, -1.73, 4.08]}}, "change of HSE06's formation energy in a cell of twice the area, eV": 0.02}, {"charge": "+1", "formation_energy_eV": {"HSE06": 3.87, "HISS": 4.15, "r²SCAN": 3.85}, "in_HSE06": {"net_spin_moment_mu_B": 1, "atoms": [{"atom": "Si56", "bonds_angstrom": {"Si64": 2.38, "Si47": 2.399, "Si53": 2.485}, "bond_angles_degrees": [100.7, 101.0, 108.6], "iao_charge": -0.01, "iao_charge_in_the_clean_stack": 0.0}, {"atom": "Si80", "bonds_angstrom": {"Si88": 2.278, "Si71": 2.318, "Si89": 2.333}, "bond_angles_degrees": [116.2, 116.6, 117.0], "iao_charge": 0.16, "iao_charge_in_the_clean_stack": 0.0}, {"atom": "Si74", "bonds_angstrom": {"Si66": 2.359, "Si83": 2.387, "Si82": 2.462}, "bond_angles_degrees": [98.4, 101.3, 107.7], "iao_charge": -0.01, "iao_charge_in_the_clean_stack": 0.0}, {"atom": "Si55", "bonds_angstrom": {"Si67": 2.342, "Si52": 2.344, "Si46": 2.345}, "bond_angles_degrees": [110.6, 110.7, 111.2], "iao_charge": -0.05, "iao_charge_in_the_clean_stack": 0.0}], "distances_across_the_defect_angstrom": {"Si56–Si74": 2.9, "Si74–Si55": 3.7, "Si56–Si55": 3.77, "Si56–Si80": 3.96, "Si80–Si74": 3.98, "Si80–Si55": 4.16}, "largest_move_of_a_host_atom_angstrom": {"within 5 Å": 0.48, "beyond": 0.19}, "hirshfeld_spins": {"Si55": 0.46}, "hyperfine_couplings_MHz": [{"atom": "Si55", "isotope": "Si-29", "isotropic": -260.9, "principal_values": [-376.3, -203.3, -202.9]}, {"atom": "Si56", "isotope": "Si-29", "isotropic": -51.1, "principal_values": [-54.4, -49.8, -49.2]}, {"atom": "Si74", "isotope": "Si-29", "isotropic": -42.9, "principal_values": [-48.0, -41.2, -39.4]}, {"atom": "Si67", "isotope": "Si-29", "isotropic": -3.9, "principal_values": [-8.5, -2.5, -0.7]}], "localised_orbitals": [{"eV": -0.28, "spin": "up", "filling": 1.0, "share_on_the_near_atoms": 0.55, "largest_shares": {"Si55": 0.25, "Si56": 0.04, "Si52": 0.04}}, {"eV": 0.51, "spin": "down", "filling": 0.0, "share_on_the_near_atoms": 0.63, "largest_shares": {"Si80": 0.27, "Si55": 0.07, "Si74": 0.05, "Si56": 0.05}}, {"eV": 0.58, "spin": "up", "filling": 0.0, "share_on_the_near_atoms": 0.63, "largest_shares": {"Si80": 0.33}}, {"eV": 0.89, "spin": "down", "filling": 0.0, "share_on_the_near_atoms": 0.66, "largest_shares": {"Si55": 0.14, "Si74": 0.1, "Si56": 0.1, "Si80": 0.09}}], "included_correction_for_periodic_images_eV": 0.05, "near_atoms_angstrom": {"Si56": [0.22, -1.67, -0.99], "Si74": [1.66, -0.2, 1.06], "Si55": [-0.04, 2.08, -1.31], "Si80": [-2.29, 0.06, 1.55], "Si53": [-1.8, -1.72, -2.43], "Si82": [1.78, 1.84, 2.43], "Si66": [3.74, 0.0, -0.04], "Si47": [1.96, -1.83, -2.63], "Si64": [0.03, -3.77, 0.12], "Si83": [1.88, -1.89, 2.73], "Si88": [-1.89, 2.03, 2.63], "Si46": [1.89, 2.0, -2.65], "Si52": [-1.98, 2.0, -2.62], "Si89": [-1.99, -1.9, 2.78], "Si67": [-0.03, 3.99, 0.04], "Si71": [-4.03, 0.08, 0.01], "Si92": [-0.06, -1.75, 4.06]}}, "change of HSE06's formation energy in a cell of twice the area, eV": 0.04}, {"charge": "0", "formation_energy_eV": {"HSE06": 3.92, "HISS": 4.52, "r²SCAN": 3.76}, "in_HSE06": {"net_spin_moment_mu_B": 0, "atoms": [{"atom": "Si56", "bonds_angstrom": {"Si64": 2.375, "Si47": 2.376, "Si53": 2.509}, "bond_angles_degrees": [100.4, 100.8, 109.5], "iao_charge": 0.0, "iao_charge_in_the_clean_stack": 0.0}, {"atom": "Si80", "bonds_angstrom": {"Si88": 2.331, "Si71": 2.364, "Si89": 2.511}, "bond_angles_degrees": [98.2, 98.4, 105.2], "iao_charge": -0.01, "iao_charge_in_the_clean_stack": 0.0}, {"atom": "Si74", "bonds_angstrom": {"Si66": 2.35, "Si83": 2.365, "Si82": 2.486}, "bond_angles_degrees": [99.0, 101.0, 109.1], "iao_charge": -0.01, "iao_charge_in_the_clean_stack": 0.0}, {"atom": "Si55", "bonds_angstrom": {"Si52": 2.358, "Si67": 2.377, "Si46": 2.492}, "bond_angles_degrees": [99.7, 101.4, 108.0], "iao_charge": -0.01, "iao_charge_in_the_clean_stack": 0.0}], "distances_across_the_defect_angstrom": {"Si80–Si55": 2.85, "Si56–Si74": 2.91, "Si56–Si80": 3.5, "Si80–Si74": 3.56, "Si74–Si55": 3.6, "Si56–Si55": 3.61}, "largest_move_of_a_host_atom_angstrom": {"within 5 Å": 0.5, "beyond": 0.19}, "localised_orbitals": [{"eV": 1.06, "spin": "both", "filling": 0.0, "share_on_the_near_atoms": 0.66, "largest_shares": {"Si56": 0.11, "Si74": 0.1, "Si55": 0.1, "Si80": 0.09}}, {"eV": 1.17, "spin": "both", "filling": 0.0, "share_on_the_near_atoms": 0.63, "largest_shares": {"Si80": 0.11, "Si56": 0.1, "Si74": 0.09, "Si55": 0.09}}], "included_correction_for_periodic_images_eV": 0.0, "near_atoms_angstrom": {"Si56": [0.29, -1.75, -0.98], "Si80": [-1.75, 0.32, 0.97], "Si74": [1.76, -0.27, 1.06], "Si55": [-0.33, 1.81, -1.0], "Si53": [-1.77, -1.75, -2.41], "Si46": [1.69, 1.86, -2.45], "Si82": [1.79, 1.81, 2.43], "Si89": [-1.84, -1.66, 2.51], "Si88": [-1.95, 1.99, 2.57], "Si47": [1.99, -1.91, -2.63], "Si66": [3.84, -0.03, -0.01], "Si64": [0.05, -3.84, 0.12], "Si52": [-2.06, 1.99, -2.59], "Si83": [1.95, -1.92, 2.74], "Si71": [-3.9, 0.11, 0.02], "Si67": [-0.09, 3.92, 0.07], "Si92": [-0.03, -1.71, 4.0]}}, "change of HSE06's formation energy in a cell of twice the area, eV": 0.09, "higher_forms_without_the_electronic_search": {"HSE06": [{"eV_higher": 0.11, "net_spin_moment_mu_B": 2}], "r²SCAN": [{"eV_higher": 0.04, "net_spin_moment_mu_B": 0}, {"eV_higher": 0.05, "net_spin_moment_mu_B": 2}]}}, {"charge": "−1", "formation_energy_eV": {"HSE06": 4.68, "HISS": 5.44, "r²SCAN": 4.27}, "in_HSE06": {"net_spin_moment_mu_B": 1, "atoms": [{"atom": "Si56", "bonds_angstrom": {"Si64": 2.425, "Si53": 2.508, "Si47": 2.58}, "bond_angles_degrees": [91.6, 95.9, 97.0], "iao_charge": 0.06, "iao_charge_in_the_clean_stack": 0.0}, {"atom": "Si80", "bonds_angstrom": {"Si71": 2.347, "Si89": 2.376, "Si88": 2.429}, "bond_angles_degrees": [98.0, 98.6, 106.1], "iao_charge": -0.07, "iao_charge_in_the_clean_stack": 0.0}, {"atom": "Si74", "bonds_angstrom": {"Si66": 2.333, "Si83": 2.381, "Si82": 2.426}, "bond_angles_degrees": [99.2, 101.1, 107.5], "iao_charge": -0.13, "iao_charge_in_the_clean_stack": 0.0}, {"atom": "Si55", "bonds_angstrom": {"Si46": 2.337, "Si67": 2.349, "Si52": 2.35}, "bond_angles_degrees": [110.5, 111.1, 111.8], "iao_charge": -0.04, "iao_charge_in_the_clean_stack": 0.0}], "distances_across_the_defect_angstrom": {"Si56–Si80": 2.69, "Si56–Si74": 2.85, "Si80–Si74": 3.54, "Si56–Si55": 3.56, "Si80–Si55": 3.71, "Si74–Si55": 3.74}, "largest_move_of_a_host_atom_angstrom": {"within 5 Å": 0.83, "beyond": 0.22}, "hirshfeld_spins": {"Si55": 0.46}, "hyperfine_couplings_MHz": [{"atom": "Si55", "isotope": "Si-29", "isotropic": -282.5, "principal_values": [-401.2, -223.5, -222.8]}, {"atom": "Si56", "isotope": "Si-29", "isotropic": -57.4, "principal_values": [-60.0, -56.7, -55.5]}, {"atom": "Si64", "isotope": "Si-29", "isotropic": -26.6, "principal_values": [-30.0, -26.0, -23.9]}, {"atom": "Si74", "isotope": "Si-29", "isotropic": -16.1, "principal_values": [-18.0, -15.4, -14.8]}], "localised_orbitals": [{"eV": 0.19, "spin": "up", "filling": 1.0, "share_on_the_near_atoms": 0.56, "largest_shares": {"Si55": 0.26}}, {"eV": 0.43, "spin": "up", "filling": 1.0, "share_on_the_near_atoms": 0.62, "largest_shares": {"Si74": 0.16, "Si80": 0.11, "Si47": 0.07, "Si53": 0.07}}, {"eV": 0.44, "spin": "down", "filling": 1.0, "share_on_the_near_atoms": 0.63, "largest_shares": {"Si74": 0.15, "Si80": 0.12, "Si47": 0.07, "Si53": 0.07}}, {"eV": 1.31, "spin": "down", "filling": 0.0, "share_on_the_near_atoms": 0.67, "largest_shares": {"Si55": 0.34}}, {"eV": 1.54, "spin": "up", "filling": 0.0, "share_on_the_near_atoms": 0.42, "largest_shares": {"Si56": 0.1, "Si47": 0.06, "Si74": 0.06, "Si80": 0.05}}, {"eV": 1.55, "spin": "down", "filling": 0.0, "share_on_the_near_atoms": 0.4, "largest_shares": {"Si56": 0.09, "Si47": 0.05, "Si74": 0.05, "Si80": 0.04}}], "included_correction_for_periodic_images_eV": 0.07, "near_atoms_angstrom": {"Si56": [-0.08, -1.4, -0.7], "Si80": [-1.78, -0.21, 1.0], "Si74": [1.75, -0.15, 1.09], "Si55": [-0.03, 2.11, -1.31], "Si47": [1.78, -1.74, -2.46], "Si88": [-1.84, 1.75, 2.43], "Si53": [-1.87, -1.76, -2.42], "Si82": [1.85, 1.85, 2.46], "Si64": [-0.03, -3.67, 0.15], "Si89": [-1.98, -1.88, 2.68], "Si83": [1.93, -1.85, 2.74], "Si46": [1.9, 2.03, -2.64], "Si66": [3.83, 0.02, 0.03], "Si52": [-1.98, 1.99, -2.61], "Si71": [-3.92, 0.02, 0.05], "Si67": [-0.02, 4.03, 0.04], "Si92": [-0.06, -1.76, 4.02]}}, "change of HSE06's formation energy in a cell of twice the area, eV": 0.09, "higher_forms_without_the_electronic_search": {"r²SCAN": [{"eV_higher": 0.08, "net_spin_moment_mu_B": 1}]}}, {"charge": "−2", "formation_energy_eV": {"HSE06": 5.67, "HISS": 6.79, "r²SCAN": 5.05}, "in_HSE06": {"net_spin_moment_mu_B": 0, "atoms": [{"atom": "Si56", "bonds_angstrom": {"Si64": 2.456, "Si53": 2.552, "Si80": 2.614, "Si47": 2.618}, "bond_angles_degrees": [88.7, 92.3, 93.4, 93.7, 102.8, 163.7], "iao_charge": 0.09, "iao_charge_in_the_clean_stack": 0.0}, {"atom": "Si80", "bonds_angstrom": {"Si71": 2.358, "Si89": 2.372, "Si88": 2.419, "Si56": 2.614}, "bond_angles_degrees": [97.3, 99.3, 101.7, 105.9, 112.5, 136.6], "iao_charge": -0.05, "iao_charge_in_the_clean_stack": 0.0}, {"atom": "Si74", "bonds_angstrom": {"Si66": 2.344, "Si83": 2.382, "Si82": 2.433}, "bond_angles_degrees": [98.3, 101.1, 107.6], "iao_charge": -0.07, "iao_charge_in_the_clean_stack": 0.0}, {"atom": "Si55", "bonds_angstrom": {"Si46": 2.36, "Si52": 2.373, "Si67": 2.377}, "bond_angles_degrees": [101.9, 102.3, 103.9], "iao_charge": -0.28, "iao_charge_in_the_clean_stack": 0.0}], "distances_across_the_defect_angstrom": {"Si56–Si80": 2.61, "Si56–Si74": 2.7, "Si56–Si55": 3.2, "Si80–Si55": 3.45, "Si74–Si55": 3.48, "Si80–Si74": 3.5}, "new_bonds_angstrom": {"Si56–Si80": 2.61}, "largest_move_of_a_host_atom_angstrom": {"within 5 Å": 0.95, "beyond": 0.25}, "localised_orbitals": [{"eV": 0.68, "spin": "both", "filling": 1.0, "share_on_the_near_atoms": 0.62, "largest_shares": {"Si74": 0.11, "Si80": 0.1, "Si47": 0.09, "Si53": 0.08}}, {"eV": 0.78, "spin": "both", "filling": 1.0, "share_on_the_near_atoms": 0.66, "largest_shares": {"Si55": 0.27, "Si64": 0.06, "Si56": 0.05, "Si67": 0.04}}], "included_correction_for_periodic_images_eV": 0.27, "near_atoms_angstrom": {"Si56": [-0.05, -1.31, -0.62], "Si74": [1.73, -0.17, 1.07], "Si80": [-1.77, -0.21, 1.01], "Si55": [-0.03, 1.84, -1.15], "Si53": [-1.84, -1.72, -2.39], "Si47": [1.77, -1.71, -2.45], "Si88": [-1.85, 1.75, 2.42], "Si82": [1.83, 1.84, 2.43], "Si64": [-0.03, -3.66, 0.12], "Si46": [1.82, 2.06, -2.6], "Si52": [-1.91, 2.03, -2.58], "Si66": [3.81, 0.02, 0.02], "Si83": [1.92, -1.87, 2.73], "Si89": [-2.0, -1.89, 2.68], "Si71": [-3.91, 0.03, 0.05], "Si67": [-0.02, 3.95, -0.04], "Si92": [-0.06, -1.77, 4.01]}}, "change of HSE06's formation energy in a cell of twice the area, eV": 0.02, "higher_forms_without_the_electronic_search": {"r²SCAN": [{"eV_higher": 0.25, "net_spin_moment_mu_B": 0, "new_bonds_angstrom": {"Si55–Si56": 2.42, "Si55–Si74": 2.55, "Si55–Si80": 2.53}, "broken_bonds_angstrom": {"Si46–Si55": 2.68, "Si52–Si55": 2.77, "Si55–Si67": 3.31}}, {"eV_higher": 0.92, "net_spin_moment_mu_B": 0, "new_bonds_angstrom": {"Si55–Si88": 2.61, "Si80–Si96": 2.45}, "broken_bonds_angstrom": {"Si88–Si96": 3.8}}]}}], "HSE06's levels beyond that range, without the electronic search, eV": {"−2/−3": 1.69}, "charges_tried_and_not_held": {"r²SCAN": {"+4": "a hole lay in the stack's own filled states, wholly or in part", "+3": "a hole lay in the stack's own filled states, wholly or in part"}}, "agreement_of_the_functionals": {"formation_energies_of_one_sign": "5 of 5"}, "run_times": ["r²SCAN relaxation in our DFT code, 68 runs (243 to 244 atoms): 43 to 1,013 s each on 16 vCPUs (AMD EPYC, AMD EPYC 9755, Intel Xeon, Intel Xeon 6975P-C).", "search of the defect's forms with the learned potential PET-MAD, 2 runs (243 atoms): 434 to 576 s each on 16 vCPUs (AMD EPYC).", "r²SCAN single point with a search for lower states in our DFT code, 7 runs (243 to 244 atoms): 87 to 568 s each on 16 vCPUs (AMD EPYC, Intel Xeon, Intel Xeon 6975P-C).", "r²SCAN rough single points on the proposed forms in our DFT code, 5 runs (243 atoms): 70 to 208 s each on 16 vCPUs (AMD EPYC, AMD EPYC 9755, Intel Xeon, Intel Xeon 6975P-C).", "relaxations with a learned potential, and not DFT, 12 runs (243 atoms): 5 to 13 s each on one shared H100.", "HSE06 relaxation in our DFT code, 8 runs (243 to 244 atoms): 225 to 907 s each on 16 vCPUs (AMD EPYC).", "HSE06 single point with a search for lower states in our DFT code, 13 runs (243 to 244 atoms): 364 to 1,224 s each on 32 vCPUs (AMD EPYC, Intel Xeon).", "HISS single point with a search for lower states in our DFT code, 6 runs (243 to 244 atoms): 365 to 665 s each on 32 vCPUs (AMD EPYC).", "TASK single point with a search for lower states in our DFT code, 6 runs (243 to 244 atoms): 93 to 597 s each on 16 vCPUs (AMD EPYC, Intel Xeon).", "HSE06 relaxation in our DFT code (488 atoms): 35 s on one H200.", "HSE06 relaxation in our DFT code, 3 runs (487 atoms): 1,080 to 2,028 s each on 32 vCPUs (AMD EPYC, Intel Xeon).", "HSE06 relaxation in our DFT code, 2 runs (487 atoms): 58 to 64 s each on one H100."]}